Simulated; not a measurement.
{"formula": "Ni3CoF8", "space_group": "C222", "property": "lattice thermal conductivity", "of": {"temperature_K": 300}, "method": {"name": "the phonons' Boltzmann equation with three-phonon, four-phonon and isotope scattering but none by spins, and wave-like tunnelling between branches, on forces from r²SCAN+U", "program": "The DFT code, phono3py 4.13 and FourPhonon 1.3, with our own scripts for the force constants", "known_error": "In our test of r²SCAN near 300 K on 44 crystals that are bonded in three dimensions, it lay typically 13% above single crystals' measured values and 50% above polycrystals', and one in ten was off by a factor of 2. None of those was a metal or a magnet, or held hydrogen."}, "notes": ["The crystal is taken as perfectly ordered, and any mixing of its elements on one kind of site, as in a solid solution, would usually lower the conductivity, and greatly if their masses differ widely.", "The conductivity is a mean over directions, for the perfect lattice as it is at 0 K, whether or not that survives to this temperature.", "The force constants were fitted to the forces in 118 randomly displaced supercells, with Born charges found by perturbation theory with PBEsol+U, on the crystal as relaxed in that, with a U of 3.32 eV on Co and 6.2 eV on Ni.", "The strongest bonds set the cubic forces' share, which says little of a loosely held atom.", "The carriers' medians are weighted by the heat that each mode carries, and that of the free path needn't be the product of the other two. These medians follow whichever modes still carry the heat, so more scattering can raise them.", "Branches are counted from the lowest at each wavevector.", "The phonons' mesh has 810 wavevectors, and a listed mode's share of the heat is that of all its equivalent wavevectors together. The modes nearest Γ also stand for the longer waves that the mesh misses, so their shares, and those of the lowest frequencies, depend on the mesh.", "Tunnelling between branches is in the conductivity, and is left out of the shares of the heat and of the medians.", "An element's sites are numbered in the order in which the structure lists them.", "The heat capacity and the diffusivity too are the vibrations' alone.", "Wavevectors q are in the reciprocal axes of the conventional cell.", "The remaining notes are on the crystal's structure and ground state.", "In our tests on five chlorides and bromides, the gap in r²SCAN with a U was up to 1.5 eV too narrow. We have tested no fluoride, whose gap may be several eV too narrow.", "r²SCAN+U can choose the wrong magnetic order, or give one to a crystal that really has none."], "caution": "Some of these results are doubtful; see the notes after them.", "values": {"conductivity_W_per_m_K": 6.3, "conductivity_by_axis_W_per_m_K": {"a": 6.2, "b": 7.0, "c": 5.8}, "isotopically_pure_conductivity_W_per_m_K": 6.4, "conductivity_in_100_nm_grains_W_per_m_K": 4.5, "conductivity_by_axis_within_one_100_nm_grain_W_per_m_K": {"a": 4.6, "b": 4.8, "c": 4.1}, "frequency_below_which_heat_is_carried_in_100_nm_grains_cm-1": {"50%": 73, "90%": 191}, "percent_of_heat_by_the_lowest_three_branches_in_100_nm_grains": 68, "lattice_thermal_diffusivity_mm2_per_s": 2.3, "isochoric_heat_capacity_MJ_per_m3_K": 2.81, "heat_carriers": {"median_free_path_nm": 28, "median_speed_km_per_s": 2.4, "median_lifetime_ps": 11, "percent_of_heat_capacity_that_carries_half_the_heat": 1.6}, "frequency_below_which_heat_is_carried_cm-1": {"50%": 61, "90%": 166}, "percent_of_heat_by_frequency_cm-1": {"0 to 25": 11, "25 to 50": 29, "50 to 75": 25, "75 to 100": 11, "100 to 125": 7, "125 to 150": 4, "150 to 175": 3, "175 to 200": 3, "200 to 225": 2, "over 225": 4}, "percent_of_heat_by_branch": {"1": 30, "2": 25, "3": 22, "4": 4, "5": 3, "6": 3, "7 to 36": 13}, "modes_that_carry_the_most_heat": [{"branch": 3, "at": "q = (0, 1/5, 0)", "equivalent_wavevectors": 2, "frequency_cm-1": 33, "speed_km_per_s": 4.5, "lifetime_ps": 80, "percent_of_heat": 3.7}, {"branch": 2, "at": "q = (1/9, 0, 1/9)", "equivalent_wavevectors": 4, "frequency_cm-1": 23, "speed_km_per_s": 2.5, "lifetime_ps": 87, "percent_of_heat": 1.9}, {"branch": 3, "at": "q = (0, 1/5, 1/9)", "equivalent_wavevectors": 4, "frequency_cm-1": 45, "speed_km_per_s": 4.6, "lifetime_ps": 23, "percent_of_heat": 1.8}, {"branch": 1, "at": "q = (1/9, 0, 1/9)", "equivalent_wavevectors": 4, "frequency_cm-1": 23, "speed_km_per_s": 2.5, "lifetime_ps": 82, "percent_of_heat": 1.8}, {"branch": 3, "at": "q = (1/9, 1/5, 0)", "equivalent_wavevectors": 4, "frequency_cm-1": 45, "speed_km_per_s": 4.4, "lifetime_ps": 23, "percent_of_heat": 1.6}, {"branch": 1, "at": "q = (1/9, 1/5, 1/9)", "equivalent_wavevectors": 8, "frequency_cm-1": 28, "speed_km_per_s": 2.4, "lifetime_ps": 43, "percent_of_heat": 1.6}, {"branch": 2, "at": "q = (0, 1/5, 0)", "equivalent_wavevectors": 2, "frequency_cm-1": 18, "speed_km_per_s": 2.4, "lifetime_ps": 120, "percent_of_heat": 1.6}, {"branch": 1, "at": "q = (1/9, 0, 0)", "equivalent_wavevectors": 2, "frequency_cm-1": 17, "speed_km_per_s": 2.6, "lifetime_ps": 100, "percent_of_heat": 1.5}], "heat_capacity_weighted_anharmonic_linewidth_percent_of_frequency": 2.0, "cubic_forces_at_classical_thermal_displacements_percent_of_harmonic": 21, "four_phonon_percent_of_heat_carrying_phonons_scattering": 9, "tunnelling_percent_of_conductivity": 5}, "structure": {"cell": {"a": 5.431, "b": 9.196, "c": 5.979}, "sites": [["Ni", "2a", 0, 0, 0], ["Ni", "4k", 0.25, 0.25, 0.7518], ["Co", "2d", 0, 0, 0.5], ["F", "4g", 0, 0.219, 0], ["F", "4h", 0, 0.2217, 0.5], ["F", "8l", 0.2442, 0.0311, 0.7538]], "relaxed_in": "r²SCAN+U (U = 2.4 eV on Ni and 2.3 eV on Co)", "starting_structure": "a calculated one from the Alexandria database"}, "ground_state": {"method": "r²SCAN+U", "program": "dft", "energy_above_hull_meV_per_atom": 100, "magnetic_order": "ferrimagnetic", "kind_of_order_is_decided_in_this_method": false}, "notes_on_the_results": {"notes": ["Those differ slightly, which adds to the error of any difference between the runs, and can by itself fail a check.", "The forces are those of the ferrimagnetic state that was calculated, at 0 K. Its spins or orbitals then have less symmetry than the crystal, so the fit averages the force constants over their domains, and misses the harmonic forces by 1.8%. Heat that the spins carry is left out, and so is their scattering of phonons. That scattering would lower the lattice's part, above all where the spins are disordered. In our test at 300 K, MnF₂, MnO and MnTe, and NiO and Fe₂O₃ with a U, came out at 0.7 to 1.4 times their measured conductivities, but Cr₂O₃ at 3.4 times.", "The conductivity would be 9% higher without four-phonon scattering, and 1% lower in the relaxation-time approximation.", "Our own correction for the longest sound waves, which phono3py's mesh samples poorly, gives 11% of the conductivity.", "The grains' walls are taken to scatter every phonon. The conductivity in grains includes 0.33 W/(m K) of tunnelling, which was calculated again with the walls' scattering added to the modes' widths. The values by axis within one grain include tunnelling.", "Tunnelling isn't calculated again for the mean values without four-phonon scattering and with one isotope of each element, but is held at 0.32 W/(m K).", "By the fitted force constants, the lowest optical mode at Γ is 83 cm⁻¹, with 87% of its kinetic energy on F (50% on F2 and 33% on F1) and 12% on Ni; and the lowest mode of the waves that double the cell, at q = (0, 0, 1/2), is 52 cm⁻¹, with 39% of its kinetic energy on F (21% on F3), 38% on Ni (20% on Ni1 and 18% on Ni2) and 23% on Co. A mode can be low because its atoms are heavy, so these shares needn't show which atom is held most loosely.", "A separate calculation of its harmonic spectrum, by frozen waves, found no imaginary mode at its own wavevectors.", "The remaining notes are on the crystal's structure and ground state.", "The magnetic order is undecided, since the lowest states are too close to rank with confidence."]}, "run_times": {"this_property": ["Drawing of randomly displaced supercells: 2 s on 4 vCPUs (AMD EPYC).", "r²SCAN+U single point, 96 runs (spin-polarised): from 19 s (36 atoms, 9 k-points) to 3.5 min (60 atoms, 2×2×2 k-mesh) on 16 vCPUs, summing to 2.0 h.", "r²SCAN+U single point, 15 runs (36 atoms, spin-polarised): from 47 s (6 k-points) to 3.1 min (2×2×2 k-mesh) on 4 vCPUs (AMD EPYC), summing to 26 min.", "r²SCAN+U single point (60 atoms, 2×2×2 k-mesh, spin-polarised): 1.8 min on 32 vCPUs (AMD EPYC).", "r²SCAN+U single point, 8 runs (spin-polarised): from 5.6 min (36 atoms, 12 k-points) to 21 min (60 atoms, 12 k-points) on 16 vCPUs, summing to 92 min.", "r²SCAN+U single point (36 atoms, 6 k-points, spin-polarised): 7.5 min on 4 vCPUs (AMD EPYC).", "r²SCAN+U single point (60 atoms, 2×2×2 k-mesh, spin-polarised): 28 min on 32 vCPUs (Intel Xeon).", "PBEsol+U single point, 5 runs (12 atoms, spin-polarised): from 11 s (32 k-points, light settings) to 56 s (240 k-points) on 4 vCPUs, summing to 2.0 min.", "PBEsol+U search for the lowest filling of the orbitals, 2 runs (12 atoms, 20 k-points, spin-polarised, light settings): 14 to 37 s each on 4 vCPUs.", "PBEsol+U relaxation (12 atoms, 60 k-points, spin-polarised, 5 steps): 30 s on 4 vCPUs (AMD EPYC).", "PBEsol+U single point with band energies, 2 runs (12 atoms, 240 k-points, spin-polarised): 15 s (bands at 29 k-points) and 19 s (bands at 148 k-points) on 16 vCPUs (AMD EPYC).", "PBEsol+U DFPT permittivity and Born charges with their ground state (12 atoms, 60 k-points, spin-polarised): 2.4 min on 16 vCPUs (AMD EPYC).", "phono3py and FourPhonon, phonon Boltzmann transport with three-phonon scattering and randomly sampled four-phonon processes, after a fit of force constants to given forces (12 atoms, 810 three-phonon q-points): 3.5 min on 16 vCPUs (Intel Xeon).", "Together these used 77 vCPU-hours."]}}